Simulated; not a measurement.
{"formula": "Sr2Ca6Mn8O23", "space_group": "Pmm2", "property": "band gap", "method": {"name": "HSE06, without phonons or spin–orbit coupling", "program": "dft", "known_error": "In our tests HSE06 and r²SCAN disagreed on which magnets are half-metals, as on Co₂MnSi and Co₂FeSi, and we have no test of one spin's gap against measurement."}, "notes": ["HSE06 exaggerates a metal's splitting of the spins, and can make a half-metal of one that really has no such gap, or no moments.", "The calculation keeps the crystal's symmetry, so it could miss a gap that needs orbitals or charges to order, or atoms to pair.", "The remaining notes are on the crystal's structure and ground state.", "A non-collinear magnetic order, of which none was calculated, may be lower.", "r²SCAN+U can choose the wrong magnetic order, or give one to a crystal that really has none."], "caution": "The crystal's structure or ground state is in some doubt; see the notes after the results.", "values": {"band_gap_eV": 0.0, "gap_of_one_spin_eV": 2.47, "sizes_of_the_largest_moments_within_atomic_spheres_μB": {"Mn": 3.02}}, "structure": {"cell": {"a": 7.487, "b": 7.668, "c": 7.448}, "sites": [["Sr", "2g", 0, 0.244, 0.0001], ["Ca", "2g", 0, 0.243, 0.4871], ["Ca", "2h", 0.5, 0.2438, 0.4842], ["Ca", "2h", 0.5, 0.2469, 0.002], ["Mn", "2e", 0.2502, 0, 0.7418], ["Mn", "2e", 0.2531, 0, 0.2461], ["Mn", "2f", 0.2496, 0.5, 0.2488], ["Mn", "2f", 0.263, 0.5, 0.7361], ["O", "1a", 0, 0, 0.286], ["O", "1a", 0, 0, 0.6952], ["O", "1b", 0, 0.5, 0.2011], ["O", "1c", 0.5, 0, 0.1973], ["O", "1c", 0.5, 0, 0.7908], ["O", "1d", 0.5, 0.5, 0.2954], ["O", "1d", 0.5, 0.5, 0.6774], ["O", "2e", 0.2148, 0, 0.9933], ["O", "2e", 0.3006, 0, 0.495], ["O", "2f", 0.1867, 0.5, 0.4981], ["O", "2f", 0.2879, 0.5, 0.9903], ["O", "4i", 0.2371, 0.2533, 0.7394], ["O", "4i", 0.2565, 0.2499, 0.2505]], "relaxed_in": "r²SCAN+U (U = 1.7 eV on Mn)", "starting_structure": "a calculated one from the Materials Project"}, "ground_state": {"method": "r²SCAN+U", "program": "dft", "energy_above_hull_meV_per_atom": 56, "band_gap_eV": 0.0, "magnetic_order": "ferrimagnetic", "kind_of_order_is_decided_in_this_method": false}, "notes_on_the_results": {"notes": ["It is a half-metal in HSE06: the minority spin has a gap of 2.47 eV, with the Fermi level about 1.6 eV above the gap's lower edge.", "In r²SCAN+U it is a half-metal too.", "The remaining notes are on the crystal's structure and ground state.", "The magnetic order is undecided, since the lowest states are too close to rank with confidence.", "In its magnetic order, a distortion shifts atoms by up to 0.03 Å, which is averaged out in the structure that is given.", "The crystal comes out as a metal with its U, which suits insulators: a U favours moments, and an order of charges or orbitals that would open a gap can be missed."]}, "run_times": {"this_property": ["HSE06 single point with band energies, 2 runs (39 atoms, 36 k-points, bands at 13 k-points, spin-polarised): 2.5 to 2.9 min each on 32 vCPUs (AMD EPYC).", "PBEsol+U single point, 6 runs (39 atoms, 8 k-points, spin-polarised): 34 to 56 s each on 4 vCPUs (Intel Xeon), summing to 4.5 min.", "PBEsol+U search for the lowest filling of the orbitals (39 atoms, 8 k-points, spin-polarised, light settings): 1.9 min on 4 vCPUs (Intel Xeon).", "Together these used 3.3 vCPU-hours."]}}